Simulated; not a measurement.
{"formula": "FeSe2", "space_group": "Pnnm", "property": "the elastic constants, and the bulk, shear and Young's moduli, in a hybrid", "method": {"name": "small strains in a hybrid, starting from the crystal as relaxed in B3LYP", "program": "dft", "run_in": "B3LYP", "as_run": ["The DFT code strained the relaxed crystal in B3LYP. Its stresses are corrected for a coarse k-mesh by runs of r²SCAN."], "in_general": "The crystal is strained slightly along each independent direction, in the hybrid that relaxed it and its own magnetic order. Each cell's atoms are relaxed on a coarse k-mesh, and r²SCAN's change of stress on a fine one corrects for that, except in a magnetic or correlated insulator, or where a strain nearly closes r²SCAN's gap. The moduli are Hill's means at 0 K. The DFT code relaxes the crystal and each strained cell's atoms, and gives the stresses. Our own scripts combine them and fit the constants."}, "notes": ["The DFT code strained the relaxed crystal in B3LYP. Its stresses are corrected for a coarse k-mesh by runs of r²SCAN."], "structure": {"cell": {"a": 4.857, "b": 5.909, "c": 3.694}, "sites": [["Fe", "2a", 0, 0, 0], ["Se", "4g", 0.2031, 0.3768, 0]], "relaxed_in": "B3LYP", "starting_structure": "a measured one from the Crystallography Open Database"}, "values": {"bulk_modulus_in_GPa": 90, "shear_modulus_in_GPa": 85, "Young's_modulus_in_GPa": 193}, "notes_on_the_results": {"notes": ["Elastic constants in GPa (atoms relaxed under strains of about 1%, x along a and y in the plane of a and b): C₁₁ = 218, C₁₂ = 25.4, C₁₃ = 46.0, C₂₂ = 229, C₂₃ = 19.3, C₃₃ = 182, C₄₄ = 68.4, C₅₅ = 84.8, C₆₆ = 96.5.", "A polycrystal, by Hill's mean: bulk modulus 89.6 GPa, shear modulus 84.8 GPa, Young's modulus 193 GPa, Poisson's ratio 0.14.", "Held at the hybrid's lattice and not its own, and with its atoms relaxed, r²SCAN gives a bulk modulus of 87.1 GPa and a shear modulus of 84.5 GPa."]}, "run_times": {"this_calculation": ["r²SCAN relaxation in a fixed cell for the elastic constants, 7 runs (6 atoms, 480 k-points): from 10 s to 31 s (both of those: 4 steps) on 16 vCPUs, summing to 2.4 min.", "B3LYP relaxation in a fixed cell for the elastic constants, 6 runs (6 atoms, 72 k-points): from 11 s to 21 s (both of those: 3 steps) on 16 vCPUs, summing to 89 s.", "r²SCAN single point for the elastic constants, 12 runs (6 atoms): from 6 s (72 k-points) to 15 s (480 k-points) on 4 vCPUs, summing to 2.0 min.", "Together these used 71 vCPU-minutes."]}}